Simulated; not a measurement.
{"property": "binding of a point defect to a dislocation", "host": "Si", "host_structure": "diamond-cubic", "dislocation": "90° Shockley partial", "burgers_vector": "1/6⟨112⟩, 2.22 Å long", "line": "⟨110⟩", "glide_plane": "{111}", "form": "glide set, with the double-period reconstruction", "defect": "interstitial Ti", "series": ["Interstitials at the 90° Shockley partial (double period) in Si, by defect", "Interstitial Ti at the dislocations of Si, by dislocation", "Interstitial Ti at the 90° Shockley partial (double period) in diamond-cubic elements, by host"], "definition": "The defect's energy in the perfect crystal less that at its best place found at the core, each over the same cell without it, so that a positive value means attraction. The defect is defined by the atoms added and removed, and may take any shape. The main value has the Fermi level at the middle of each method's own gap, and on each side the charge that HSE06 makes stable there, among those found. The cores' own bands keep their filling.", "cell": "A periodic cell of 576 atoms, 15.4 Å long along the line, has two straight dislocations of opposite sign, joined by a ribbon of intrinsic stacking fault. Each lies 19 Å from the nearest other, and the cell was strained to cancel its mean stress, except along the line. One dislocation takes the defect.", "method": "Plane-wave PAW DFT in our DFT code, at 0 K, with no vibrations or spin–orbit coupling. Every run has a cutoff of 330 eV (the middle of its fade, and below the program's default for many elements) and Gaussian smearing of 0.01 eV. r²SCAN relaxed the structures, at its own lattice. The values in HSE06 and a dielectric-dependent r²SCAN hybrid (8.5% exact exchange, which is 1/ε∞ in r²SCAN) are single points on those. Each supercell's energy follows our DFT code's search for lower electronic states, magnetic ones included. The reference is a perfect supercell of 576 atoms with the same length along the line. Forces are under 0.02 eV/Å, at the k-point (¼, ¼, ¼). Charged cells have Kumagai and Oba's correction, with r²SCAN's static permittivity (a mean of 11.7), and the two cells are aligned by the potential at the atoms farthest from the cores. A charge counts only where our own test finds its carriers bound to the defect, and not spread through the cell or along a core. A carrier that only a hybrid's own relaxation would trap is missed.", "search": "At the core the learned potential PET-MAD made 96 relaxations, from unlike hollows and other places and from random leaps. At each charge of the main search another learned potential relaxed 76 starts. In 144 more in all, the interstitial had changed places with a near atom. DFT relaxed 16 structures: the lowest of those, and at other charges its own lowest. The perfect crystal was searched likewise, with 4 in DFT.", "known_errors": "This kind of calculation missed its small check against measurements. In Si, r²SCAN binds neutral O 44% and neutral B 90% more strongly than measured, and neutral Au 53% more weakly, though measurements average over sites. A weaker check of sites, mostly against images of nitride alloys, passed with 9 of 10: in eight cases in GaN, AlN and diamond (four from one experiment) r²SCAN puts the solute on the observed side of the core, as its size alone would, and in GaN it picks the dislocation that gathers more Al, but not the one that gathers more Mg. Binding energies in other hosts, and the charge levels, are unchecked. In 15 repeats, a cell with 1.8 times the atoms changed r²SCAN's binding by 0.025 eV (3%) on average, and by up to 0.08 eV (20%) for a charged dopant in GaAs. In 5, a longer line changed it by 0.016 eV (1%) on average. In 29 random cases, two searches from different seeds, one twice as wide and neither with exchanges of atoms, gave main values within 0.05 eV in 25. For a vacancy and an interstitial in SiC they differed by 0.6 and 0.7 eV (19 and 66%). In 6 cases the energy at some charge differed by over 0.1 eV, so the other charges and the levels are less sure. On 67 bindings in 14 semiconductors, r²SCAN in VASP differed by 0.024 eV (2%) on average, and at most by 0.18 eV (43%), for Cu in InP. That leaves out five in which VASP ended in another spin state, and those in which it gave no value. In 58 tests of r²SCAN, PBEsol and RPBE on small cells, these settings gave forces within 0.5% of those at 600 eV with the default cores.", "charge": {"at_the_core": 1, "in_the_perfect_crystal": 1}, "binding_energy_eV": {"r²SCAN": 0.42, "HSE06": 0.42, "dielectric-dependent r²SCAN hybrid": 0.42}, "agreement": "All find attraction. They span 0.00 eV, or 0% of their mean size.", "by_charge": {"+2": {"r²SCAN at the core": "10 Si at 2.55–3.06 Å, 2.0 μB, and metastable, as freeing carriers to a band gains 0.09 eV", "r²SCAN in the perfect crystal": "10 Si at 2.47–2.81 Å, 2.0 μB, and metastable, as freeing carriers to a band gains 0.09 eV"}, "+1": {"r²SCAN at the core": "10 Si at 2.52–3.04 Å, 3.0 μB", "r²SCAN in the perfect crystal": "10 Si at 2.47–2.77 Å, 3.0 μB", "binding_eV": {"r²SCAN": 0.42, "HSE06": 0.42}}, "0": {"r²SCAN at the core": "10 Si at 2.53–3.01 Å, 2.0 μB, but not stable while the clean core is neutral, so the core itself may hold these carriers", "r²SCAN in the perfect crystal": "10 Si at 2.45–2.79 Å, 2.0 μB"}, "−1": {"r²SCAN at the core": "leaves electrons in a band", "r²SCAN in the perfect crystal": "10 Si at 2.46–2.77 Å, 1.0 μB, and metastable, as freeing carriers to a band gains 0.06 eV"}, "−2": {"r²SCAN at the core": "leaves electrons in a band", "r²SCAN in the perfect crystal": "not calculated"}}, "charge_levels": {"about": "Transitions between the charges that count, in eV above the perfect crystal's valence edge, so with no shallow, hydrogen-like ones. HSE06 has only the charges that r²SCAN makes stable, or nearly so, in or near its gap, at the core or in the crystal. The core's are given only within the window in which the clean core stays neutral, as judged by the clean array's bands and by opening a bond to trap two carriers.", "r²SCAN": {"crystal's_gap": 0.77, "in_the_perfect_crystal": {"+1/0": 0.69}, "window": [0.07, 0.59], "at_the_core": "none found", "binding_eV_with_the_Fermi_level_at_the_window's_ends": [0.42, 0.43]}, "HSE06": {"crystal's_gap": 1.15, "in_the_perfect_crystal": {"+2/+1": 0.14, "+1/0": 1.07}, "window": [0.09, 0.97], "at_the_core": {"+2/+1": 0.17}, "binding_eV_with_the_Fermi_level_at_the_window's_ends": [0.44, 0.44]}}, "by_place": {"about": "r²SCAN's binding at each unlike place that it relaxed, with the charge +1 there and in the perfect crystal.", "columns": ["x from the core's middle (Å)", "y", "the clean site's volume (% over the crystal's)", "nearest atoms", "binding (eV)"], "rows": [[-1.3, 1.1, 3.1, "10 Si at 2.52–3.04 Å", 0.42], [1.1, 4.4, 4.8, "10 Si at 2.49–2.85 Å", 0.15], [-2.3, 1.9, 4.5, "9 Si at 2.51–2.94 Å", 0.09], [-4.8, 1.3, 1.2, "10 Si at 2.43–2.85 Å", 0.03], [2.0, 1.1, 1.7, "7 Si at 2.30–2.81 Å, with 1 μB, for 3 in the crystal", -0.23]]}, "structures_in_r²SCAN": {"about": "Of the main states. Atoms are given in Å from the guest, with z along the line, and at the core y normal to {111}. The crystal's nearest neighbours are 2.36 Å apart. An interstitial's clean site is the six nearest atoms of the clean cell. A Löwdin charge depends on its basis, and suits only a comparison of the two places.", "clean_core": {"period_ang": 7.7, "in_7.70_ang_of_line": {"rings_of_3_4_5_or_7_atoms": {"5": 4, "7": 8}, "atoms_without_their_four_usual_neighbours": {}}, "shortest_and_longest_bonds_ang": {"Si–Si": [2.31, 2.46]}, "least_and_greatest_bond_angle_deg": [94, 134]}, "at_the_core": {"ang_from_the_core's_middle": 1.7, "side": "away from the extra half-plane (stretched)", "clean_site's_Voronoi_volume_percent_over_the_crystal's": 3.1, "electron's_potential_energy_at_the_clean_site_over_the_far_atoms'_eV": -0.17, "nearest_atoms": "10 Si at 2.52–3.04 Å", "host_atoms_that_moved_over_0.3_bonds": 0, "Lowdin_charge_e": 0.62, "moment_added_to_the_cell_muB": 3.0, "guest's_Hirshfeld_moment_muB": 1.58, "charge_correction_eV": 0.06, "atoms": ["Ti 0.00 0.00 0.00", "Si 0.13 2.52 0.07", "Si 0.66 -0.73 2.41", "Si -2.52 -0.67 -0.11", "Si 2.03 -0.66 -1.55", "Si 1.97 -1.70 0.73", "Si -2.23 1.72 0.01", "Si 1.40 1.68 -1.84", "Si 1.23 1.63 2.04", "Si -1.59 -1.47 1.92", "Si -1.45 -1.59 -2.14", "Si 0.75 -1.63 -3.22", "Si 1.40 -3.91 0.19"]}, "in_the_perfect_crystal": {"nearest_atoms": "10 Si at 2.47–2.77 Å", "host_atoms_that_moved_over_0.3_bonds": 0, "Lowdin_charge_e": 0.51, "moment_added_to_the_cell_muB": 3.0, "guest's_Hirshfeld_moment_muB": 1.41, "charge_correction_eV": 0.07, "atoms": ["Ti 0.00 0.00 0.00", "Si 1.16 -0.83 -2.02", "Si 1.16 -0.82 2.02", "Si 0.00 2.47 0.00", "Si -2.33 -0.82 0.00", "Si 1.13 1.60 -1.96", "Si -1.13 -1.60 -1.96", "Si -2.26 1.60 0.00", "Si 1.13 1.60 1.96", "Si 2.26 -1.60 0.00", "Si -1.13 -1.60 1.96"]}}, "run_times": ["r²SCAN relaxation of the host alone in the dipole's cell, with a search for lower electronic states, in our DFT code (576 atoms): 339 s on 32 vCPUs (AMD EPYC).", "a search of a defect's sites and shapes, with the learned potential PET-MAD, 2 runs (576 atoms): 316 to 363 s each on 16 vCPUs (AMD EPYC, Intel Xeon).", "r²SCAN relaxation of the defect in the dipole's cell, with a search for lower electronic states, in our DFT code, 15 runs (577 atoms): 831 to 2,477 s each on 32 vCPUs (AMD EPYC, Intel Xeon).", "relaxations with a learned potential, and not DFT, 17 runs (577 atoms): 4 to 18 s each on one shared H100.", "r²SCAN relaxation of the defect in the dipole's cell, with a search for lower electronic states, in our DFT code (577 atoms): 63 s on one H100.", "HSE06 single point of the defect in the dipole's cell, with a search for lower electronic states, in our DFT code, 4 runs (577 atoms): 59 to 115 s each on one H200.", "HSE06 single point of the host alone in the dipole's cell, with a search for lower electronic states, in our DFT code (576 atoms): 44 s on one H200.", "r²SCAN relaxation of carriers that the clean core traps, in the dipole's cell, with a search for lower electronic states, in our DFT code, 2 runs (576 atoms): 328 to 339 s each on 32 vCPUs (AMD EPYC).", "dielectric-dependent r²SCAN hybrid single point of the defect in the dipole's cell, with a search for lower electronic states, in our DFT code (577 atoms): 113 s on one H200.", "dielectric-dependent r²SCAN hybrid single point of the host alone in the dipole's cell, with a search for lower electronic states, in our DFT code (576 atoms): 54 s on one H200.", "r²SCAN relaxation of the host alone in the perfect supercell, with a search for lower electronic states, in our DFT code (576 atoms): 321 s on 32 vCPUs (AMD EPYC).", "r²SCAN relaxation of the defect in the perfect supercell, with a search for lower electronic states, in our DFT code, 4 runs (577 atoms): 1,018 to 1,353 s each on 32 vCPUs (AMD EPYC).", "HSE06 single point of the defect in the perfect supercell, with a search for lower electronic states, in our DFT code, 3 runs (577 atoms): 56 to 126 s each on one H200.", "HSE06 single point of the host alone in the perfect supercell, with a search for lower electronic states, in our DFT code (576 atoms): 47 s on one H100.", "HSE06 single point of the defect in the perfect supercell, with a search for lower electronic states, in our DFT code (577 atoms): 84 s on one H100.", "dielectric-dependent r²SCAN hybrid single point of the defect in the perfect supercell, with a search for lower electronic states, in our DFT code (577 atoms): 79 s on one H200.", "dielectric-dependent r²SCAN hybrid single point of the host alone in the perfect supercell, with a search for lower electronic states, in our DFT code (576 atoms): 56 s on one H200."]}